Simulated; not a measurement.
{"series": "A molecule breaks one of a surface atom's bonds (the etchant: HCl; the proton's relay: none; the surface: Si(100)-(2×1), with one H on each dimer atom; the site: 1; the atom's end groups at first: F; the kind of bond: one to the solid; the earlier steps' gas: HF)", "what_changes": "the number of earlier steps on that atom, and where an atom has unlike bonds the one that breaks", "about": "These values are gathered from the members' own records, and the series may have further members that aren't given here. A pair of members is compared in the methods that have both. The methods disagree on it if two put it in opposite orders, each by more than any stated margin, and it's otherwise too close to tell if one is within that margin. Signs are counted likewise. A percentage is null where the mean size is within the margin. Agreement between methods doesn't show that they're right.", "quantities": [{"quantity": "the barrier from the lowest earlier minimum on the surface to the saddle, in eV", "methods_and_checks": [{"for": ["0, (*Si)₂(*SiH)SiF, bond to *Si (a back bond)", "0, (*Si)₂(*SiH)SiF, bond to *SiH (a dimer bond)", "2, (*Si)SiF₃, bond to *Si (a back bond)"], "about": "Plane-wave PAW DFT on slabs in the DFT code, with no zero-point terms. A learned potential proposed the structures, r²SCAN+rVV10 converged them, and any other method is a single point on those. Where 17 saddles from the same search were set against experiments, mostly for small molecules on silicon and metals, r²SCAN+rVV10's energy from the gas was off by 0.38 eV on average (70% of their mean size), and too low in 16. Against seven measured activation energies of eliminations from silanes, halodisilanes and germanes in the gas, r²SCAN+rVV10 with zero-point terms was off by 0.18 eV on average (8%), and missed our mark on the changes between like reactions (0.28 eV off, or about 100% of their mean size). On those molecules ωB97M-V (7%) and CCSD(T) (5%) met our marks. The highest step of one atom's removal didn't predict the measured activation energies of eight whole etches of Si and SiO₂, and missed our mark. Three of those, all by halogens or their atoms, had a stage for which no path to a stable product was found, and the other five were off by 0.8 eV on average (about 80%). RPBE has no dispersion term, so can put a state that dispersion binds, as it does a large adsorbed molecule, far too high. The methods' agreement is therefore also counted without it. A value “on a cluster” is a hybrid's on the slab, corrected to the named method on a cluster that is cut from it, and so isn't independent of that hybrid's."}, {"for": ["1, (*Si)₂SiF₂, bond to *Si (a back bond)"], "about": "Plane-wave PAW DFT on slabs in the DFT code, with no zero-point terms. A learned potential proposed the structures, r²SCAN+rVV10 converged them, and any other method is a single point on those. Where 17 saddles from the same search were set against experiments, mostly for small molecules on silicon and metals, r²SCAN+rVV10's energy from the gas was off by 0.38 eV on average (70% of their mean size), and too low in 16. Against seven measured activation energies of eliminations from silanes, halodisilanes and germanes in the gas, r²SCAN+rVV10 with zero-point terms was off by 0.18 eV on average (8%), and missed our mark on the changes between like reactions (0.28 eV off, or about 100% of their mean size). On those molecules ωB97M-V (7%) and CCSD(T) (5%) met our marks. The highest step of one atom's removal didn't predict the measured activation energies of eight whole etches of Si and SiO₂, and missed our mark. Three of those, all by halogens or their atoms, had a stage for which no path to a stable product was found, and the other five were off by 0.8 eV on average (about 80%). RPBE has no dispersion term, so can put a state that dispersion binds, as it does a large adsorbed molecule, far too high. The methods' agreement is therefore also counted without it."}], "members": [{"member": "0, (*Si)₂(*SiH)SiF, bond to *Si (a back bond)", "note": "Its own record lists a doubt.", "r²SCAN+rVV10": 1.32, "CCSD(T) on a cluster": 1.61, "HSE06-D3(BJ)": 1.44, "rev-vdW-DF2": 1.25, "RPBE": 1.57, "ωB97M-V": 1.53}, {"member": "0, (*Si)₂(*SiH)SiF, bond to *SiH (a dimer bond)", "note": "Its own record lists a doubt.", "r²SCAN+rVV10": 1.33, "CCSD(T) on a cluster": 1.63, "HSE06-D3(BJ)": 1.47, "rev-vdW-DF2": 1.24, "RPBE": 1.52, "ωB97M-V": 1.57}, {"member": "1, (*Si)₂SiF₂, bond to *Si (a back bond)", "note": "No path was found."}, {"member": "2, (*Si)SiF₃, bond to *Si (a back bond)", "note": "Its own record lists a doubt. Earlier steps left its group in a pit, and the value includes the relief of any strain there. The surface after the step has H86 on the far side of Si48 from the bond that parted.", "r²SCAN+rVV10": 1.76, "CCSD(T) on a cluster": 2.16, "HSE06-D3(BJ)": 1.91, "rev-vdW-DF2": 1.68, "RPBE": 2.09, "ωB97M-V": 2.07}], "agreement": {"margin": 0.03, "all methods but CCSD(T) on a cluster and RPBE": {"on_each_member's_sign": {"agree": 3, "disagree": 0}, "on_each_pair's_order": {"agree": 2, "disagree": 0, "too_close_to_tell": 1}}, "all methods": {"on_each_member's_sign": {"agree": 3, "disagree": 0}, "on_each_pair's_order": {"agree": 2, "disagree": 1}}, "HSE06-D3(BJ) against r²SCAN+rVV10": {"on_each_member's_sign": {"agree": 3, "disagree": 0}, "on_each_pair's_order": {"agree": 2, "disagree": 0, "too_close_to_tell": 1}, "mean_difference": 0.137, "mean_absolute_difference_as_percent_of_the_mean_size": 9.3, "mean_absolute_difference_in_changes_between_members_as_percent_of_their_mean_size": 6.8}, "rev-vdW-DF2 against r²SCAN+rVV10": {"on_each_member's_sign": {"agree": 3, "disagree": 0}, "on_each_pair's_order": {"agree": 2, "disagree": 0, "too_close_to_tell": 1}, "mean_difference": -0.08, "mean_absolute_difference_as_percent_of_the_mean_size": 5.4, "mean_absolute_difference_in_changes_between_members_as_percent_of_their_mean_size": 4.5}, "ωB97M-V against r²SCAN+rVV10": {"on_each_member's_sign": {"agree": 3, "disagree": 0}, "on_each_pair's_order": {"agree": 2, "disagree": 0, "too_close_to_tell": 1}, "mean_difference": 0.253, "mean_absolute_difference_as_percent_of_the_mean_size": 17.2, "mean_absolute_difference_in_changes_between_members_as_percent_of_their_mean_size": 22.7}, "CCSD(T) on a cluster against r²SCAN+rVV10": {"on_each_member's_sign": {"agree": 3, "disagree": 0}, "on_each_pair's_order": {"agree": 2, "disagree": 0, "too_close_to_tell": 1}, "mean_difference": 0.33, "mean_absolute_difference_as_percent_of_the_mean_size": 22.4, "mean_absolute_difference_in_changes_between_members_as_percent_of_their_mean_size": 25.0}, "RPBE against r²SCAN+rVV10": {"on_each_member's_sign": {"agree": 3, "disagree": 0}, "on_each_pair's_order": {"agree": 2, "disagree": 0, "too_close_to_tell": 1}, "mean_difference": 0.257, "mean_absolute_difference_as_percent_of_the_mean_size": 17.5, "mean_absolute_difference_in_changes_between_members_as_percent_of_their_mean_size": 31.8}}}, {"quantity": "the largest rise on the whole way from the reactants to the products, any desorption included, in eV", "methods_and_checks": [{"for": ["0, (*Si)₂(*SiH)SiF, bond to *Si (a back bond)", "0, (*Si)₂(*SiH)SiF, bond to *SiH (a dimer bond)", "2, (*Si)SiF₃, bond to *Si (a back bond)"], "about": "Plane-wave PAW DFT on slabs in the DFT code, with no zero-point terms. A learned potential proposed the structures, r²SCAN+rVV10 converged them, and any other method is a single point on those. Where 17 saddles from the same search were set against experiments, mostly for small molecules on silicon and metals, r²SCAN+rVV10's energy from the gas was off by 0.38 eV on average (70% of their mean size), and too low in 16. Against seven measured activation energies of eliminations from silanes, halodisilanes and germanes in the gas, r²SCAN+rVV10 with zero-point terms was off by 0.18 eV on average (8%), and missed our mark on the changes between like reactions (0.28 eV off, or about 100% of their mean size). On those molecules ωB97M-V (7%) and CCSD(T) (5%) met our marks. The highest step of one atom's removal didn't predict the measured activation energies of eight whole etches of Si and SiO₂, and missed our mark. Three of those, all by halogens or their atoms, had a stage for which no path to a stable product was found, and the other five were off by 0.8 eV on average (about 80%). RPBE has no dispersion term, so can put a state that dispersion binds, as it does a large adsorbed molecule, far too high. The methods' agreement is therefore also counted without it. A value “on a cluster” is a hybrid's on the slab, corrected to the named method on a cluster that is cut from it, and so isn't independent of that hybrid's."}, {"for": ["1, (*Si)₂SiF₂, bond to *Si (a back bond)"], "about": "Plane-wave PAW DFT on slabs in the DFT code, with no zero-point terms. A learned potential proposed the structures, r²SCAN+rVV10 converged them, and any other method is a single point on those. Where 17 saddles from the same search were set against experiments, mostly for small molecules on silicon and metals, r²SCAN+rVV10's energy from the gas was off by 0.38 eV on average (70% of their mean size), and too low in 16. Against seven measured activation energies of eliminations from silanes, halodisilanes and germanes in the gas, r²SCAN+rVV10 with zero-point terms was off by 0.18 eV on average (8%), and missed our mark on the changes between like reactions (0.28 eV off, or about 100% of their mean size). On those molecules ωB97M-V (7%) and CCSD(T) (5%) met our marks. The highest step of one atom's removal didn't predict the measured activation energies of eight whole etches of Si and SiO₂, and missed our mark. Three of those, all by halogens or their atoms, had a stage for which no path to a stable product was found, and the other five were off by 0.8 eV on average (about 80%). RPBE has no dispersion term, so can put a state that dispersion binds, as it does a large adsorbed molecule, far too high. The methods' agreement is therefore also counted without it."}], "members": [{"member": "0, (*Si)₂(*SiH)SiF, bond to *Si (a back bond)", "note": "Its own record lists a doubt.", "r²SCAN+rVV10": 1.32, "CCSD(T) on a cluster": 1.61, "HSE06-D3(BJ)": 1.44, "rev-vdW-DF2": 1.25, "RPBE": 1.67, "ωB97M-V": 1.53}, {"member": "0, (*Si)₂(*SiH)SiF, bond to *SiH (a dimer bond)", "note": "Its own record lists a doubt.", "r²SCAN+rVV10": 1.33, "CCSD(T) on a cluster": 1.63, "HSE06-D3(BJ)": 1.47, "rev-vdW-DF2": 1.24, "RPBE": 1.55, "ωB97M-V": 1.57}, {"member": "1, (*Si)₂SiF₂, bond to *Si (a back bond)", "note": "No path was found."}, {"member": "2, (*Si)SiF₃, bond to *Si (a back bond)", "note": "Its own record lists a doubt. Earlier steps left its group in a pit, and the value includes the relief of any strain there. The surface after the step has H86 on the far side of Si48 from the bond that parted.", "r²SCAN+rVV10": 1.76, "CCSD(T) on a cluster": 2.16, "HSE06-D3(BJ)": 1.91, "rev-vdW-DF2": 1.68, "RPBE": 2.09, "ωB97M-V": 2.07}], "agreement": {"margin": 0.03, "all methods but CCSD(T) on a cluster and RPBE": {"on_each_member's_sign": {"agree": 3, "disagree": 0}, "on_each_pair's_order": {"agree": 2, "disagree": 0, "too_close_to_tell": 1}}, "all methods": {"on_each_member's_sign": {"agree": 3, "disagree": 0}, "on_each_pair's_order": {"agree": 2, "disagree": 1}}, "HSE06-D3(BJ) against r²SCAN+rVV10": {"on_each_member's_sign": {"agree": 3, "disagree": 0}, "on_each_pair's_order": {"agree": 2, "disagree": 0, "too_close_to_tell": 1}, "mean_difference": 0.137, "mean_absolute_difference_as_percent_of_the_mean_size": 9.3, "mean_absolute_difference_in_changes_between_members_as_percent_of_their_mean_size": 6.8}, "rev-vdW-DF2 against r²SCAN+rVV10": {"on_each_member's_sign": {"agree": 3, "disagree": 0}, "on_each_pair's_order": {"agree": 2, "disagree": 0, "too_close_to_tell": 1}, "mean_difference": -0.08, "mean_absolute_difference_as_percent_of_the_mean_size": 5.4, "mean_absolute_difference_in_changes_between_members_as_percent_of_their_mean_size": 4.5}, "ωB97M-V against r²SCAN+rVV10": {"on_each_member's_sign": {"agree": 3, "disagree": 0}, "on_each_pair's_order": {"agree": 2, "disagree": 0, "too_close_to_tell": 1}, "mean_difference": 0.253, "mean_absolute_difference_as_percent_of_the_mean_size": 17.2, "mean_absolute_difference_in_changes_between_members_as_percent_of_their_mean_size": 22.7}, "CCSD(T) on a cluster against r²SCAN+rVV10": {"on_each_member's_sign": {"agree": 3, "disagree": 0}, "on_each_pair's_order": {"agree": 2, "disagree": 0, "too_close_to_tell": 1}, "mean_difference": 0.33, "mean_absolute_difference_as_percent_of_the_mean_size": 22.4, "mean_absolute_difference_in_changes_between_members_as_percent_of_their_mean_size": 25.0}, "RPBE against r²SCAN+rVV10": {"on_each_member's_sign": {"agree": 3, "disagree": 0}, "on_each_pair's_order": {"agree": 2, "disagree": 0, "too_close_to_tell": 1}, "mean_difference": 0.3, "mean_absolute_difference_as_percent_of_the_mean_size": 20.4, "mean_absolute_difference_in_changes_between_members_as_percent_of_their_mean_size": 29.5}}}, {"quantity": "the saddle's energy from the gas, in eV", "methods_and_checks": [{"for": ["0, (*Si)₂(*SiH)SiF, bond to *Si (a back bond)", "0, (*Si)₂(*SiH)SiF, bond to *SiH (a dimer bond)", "2, (*Si)SiF₃, bond to *Si (a back bond)"], "about": "Plane-wave PAW DFT on slabs in the DFT code, with no zero-point terms. A learned potential proposed the structures, r²SCAN+rVV10 converged them, and any other method is a single point on those. Where 17 saddles from the same search were set against experiments, mostly for small molecules on silicon and metals, r²SCAN+rVV10's energy from the gas was off by 0.38 eV on average (70% of their mean size), and too low in 16. Against seven measured activation energies of eliminations from silanes, halodisilanes and germanes in the gas, r²SCAN+rVV10 with zero-point terms was off by 0.18 eV on average (8%), and missed our mark on the changes between like reactions (0.28 eV off, or about 100% of their mean size). On those molecules ωB97M-V (7%) and CCSD(T) (5%) met our marks. The highest step of one atom's removal didn't predict the measured activation energies of eight whole etches of Si and SiO₂, and missed our mark. Three of those, all by halogens or their atoms, had a stage for which no path to a stable product was found, and the other five were off by 0.8 eV on average (about 80%). RPBE has no dispersion term, so can put a state that dispersion binds, as it does a large adsorbed molecule, far too high. The methods' agreement is therefore also counted without it. A value “on a cluster” is a hybrid's on the slab, corrected to the named method on a cluster that is cut from it, and so isn't independent of that hybrid's."}, {"for": ["1, (*Si)₂SiF₂, bond to *Si (a back bond)"], "about": "Plane-wave PAW DFT on slabs in the DFT code, with no zero-point terms. A learned potential proposed the structures, r²SCAN+rVV10 converged them, and any other method is a single point on those. Where 17 saddles from the same search were set against experiments, mostly for small molecules on silicon and metals, r²SCAN+rVV10's energy from the gas was off by 0.38 eV on average (70% of their mean size), and too low in 16. Against seven measured activation energies of eliminations from silanes, halodisilanes and germanes in the gas, r²SCAN+rVV10 with zero-point terms was off by 0.18 eV on average (8%), and missed our mark on the changes between like reactions (0.28 eV off, or about 100% of their mean size). On those molecules ωB97M-V (7%) and CCSD(T) (5%) met our marks. The highest step of one atom's removal didn't predict the measured activation energies of eight whole etches of Si and SiO₂, and missed our mark. Three of those, all by halogens or their atoms, had a stage for which no path to a stable product was found, and the other five were off by 0.8 eV on average (about 80%). RPBE has no dispersion term, so can put a state that dispersion binds, as it does a large adsorbed molecule, far too high. The methods' agreement is therefore also counted without it."}], "members": [{"member": "0, (*Si)₂(*SiH)SiF, bond to *Si (a back bond)", "note": "Its own record lists a doubt.", "r²SCAN+rVV10": 1.06, "CCSD(T) on a cluster": 1.33, "HSE06-D3(BJ)": 1.14, "rev-vdW-DF2": 1.0, "RPBE": 1.67, "ωB97M-V": 1.24}, {"member": "0, (*Si)₂(*SiH)SiF, bond to *SiH (a dimer bond)", "note": "Its own record lists a doubt.", "r²SCAN+rVV10": 1.1, "CCSD(T) on a cluster": 1.4, "HSE06-D3(BJ)": 1.22, "rev-vdW-DF2": 1.03, "RPBE": 1.55, "ωB97M-V": 1.33}, {"member": "1, (*Si)₂SiF₂, bond to *Si (a back bond)", "note": "No path was found."}, {"member": "2, (*Si)SiF₃, bond to *Si (a back bond)", "note": "Its own record lists a doubt. Earlier steps left its group in a pit, and the value includes the relief of any strain there. The surface after the step has H86 on the far side of Si48 from the bond that parted.", "r²SCAN+rVV10": 1.57, "CCSD(T) on a cluster": 1.97, "HSE06-D3(BJ)": 1.7, "rev-vdW-DF2": 1.5, "RPBE": 2.12, "ωB97M-V": 1.88}], "agreement": {"margin": 0.03, "all methods but CCSD(T) on a cluster and RPBE": {"on_each_member's_sign": {"agree": 3, "disagree": 0}, "on_each_pair's_order": {"agree": 2, "disagree": 0, "too_close_to_tell": 1}}, "all methods": {"on_each_member's_sign": {"agree": 3, "disagree": 0}, "on_each_pair's_order": {"agree": 2, "disagree": 1}}, "HSE06-D3(BJ) against r²SCAN+rVV10": {"on_each_member's_sign": {"agree": 3, "disagree": 0}, "on_each_pair's_order": {"agree": 3, "disagree": 0}, "mean_difference": 0.11, "mean_absolute_difference_as_percent_of_the_mean_size": 8.8, "mean_absolute_difference_in_changes_between_members_as_percent_of_their_mean_size": 9.8}, "rev-vdW-DF2 against r²SCAN+rVV10": {"on_each_member's_sign": {"agree": 3, "disagree": 0}, "on_each_pair's_order": {"agree": 2, "disagree": 0, "too_close_to_tell": 1}, "mean_difference": -0.0667, "mean_absolute_difference_as_percent_of_the_mean_size": 5.4, "mean_absolute_difference_in_changes_between_members_as_percent_of_their_mean_size": 2.0}, "ωB97M-V against r²SCAN+rVV10": {"on_each_member's_sign": {"agree": 3, "disagree": 0}, "on_each_pair's_order": {"agree": 3, "disagree": 0}, "mean_absolute_difference_as_percent_of_the_mean_size": 19.3, "mean_absolute_difference_in_changes_between_members_as_percent_of_their_mean_size": 25.5}, "CCSD(T) on a cluster against r²SCAN+rVV10": {"on_each_member's_sign": {"agree": 3, "disagree": 0}, "on_each_pair's_order": {"agree": 3, "disagree": 0}, "mean_difference": 0.323, "mean_absolute_difference_as_percent_of_the_mean_size": 26.0, "mean_absolute_difference_in_changes_between_members_as_percent_of_their_mean_size": 25.5}, "RPBE against r²SCAN+rVV10": {"on_each_member's_sign": {"agree": 3, "disagree": 0}, "on_each_pair's_order": {"agree": 2, "disagree": 1}, "mean_difference": 0.537, "mean_absolute_difference_as_percent_of_the_mean_size": 43.2, "mean_absolute_difference_in_changes_between_members_as_percent_of_their_mean_size": 31.4}}}, {"quantity": "the adsorption energy, in eV", "methods_and_checks": [{"for": ["0, (*Si)₂(*SiH)SiF, bond to *Si (a back bond)", "0, (*Si)₂(*SiH)SiF, bond to *SiH (a dimer bond)", "2, (*Si)SiF₃, bond to *Si (a back bond)"], "about": "Plane-wave PAW DFT on slabs in the DFT code, with no zero-point terms. A learned potential proposed the structures, r²SCAN+rVV10 converged them, and any other method is a single point on those. Where 17 saddles from the same search were set against experiments, mostly for small molecules on silicon and metals, r²SCAN+rVV10's energy from the gas was off by 0.38 eV on average (70% of their mean size), and too low in 16. Against seven measured activation energies of eliminations from silanes, halodisilanes and germanes in the gas, r²SCAN+rVV10 with zero-point terms was off by 0.18 eV on average (8%), and missed our mark on the changes between like reactions (0.28 eV off, or about 100% of their mean size). On those molecules ωB97M-V (7%) and CCSD(T) (5%) met our marks. The highest step of one atom's removal didn't predict the measured activation energies of eight whole etches of Si and SiO₂, and missed our mark. Three of those, all by halogens or their atoms, had a stage for which no path to a stable product was found, and the other five were off by 0.8 eV on average (about 80%). RPBE has no dispersion term, so can put a state that dispersion binds, as it does a large adsorbed molecule, far too high. The methods' agreement is therefore also counted without it. A value “on a cluster” is a hybrid's on the slab, corrected to the named method on a cluster that is cut from it, and so isn't independent of that hybrid's."}, {"for": ["1, (*Si)₂SiF₂, bond to *Si (a back bond)"], "about": "Plane-wave PAW DFT on slabs in the DFT code, with no zero-point terms. A learned potential proposed the structures, r²SCAN+rVV10 converged them, and any other method is a single point on those. Where 17 saddles from the same search were set against experiments, mostly for small molecules on silicon and metals, r²SCAN+rVV10's energy from the gas was off by 0.38 eV on average (70% of their mean size), and too low in 16. Against seven measured activation energies of eliminations from silanes, halodisilanes and germanes in the gas, r²SCAN+rVV10 with zero-point terms was off by 0.18 eV on average (8%), and missed our mark on the changes between like reactions (0.28 eV off, or about 100% of their mean size). On those molecules ωB97M-V (7%) and CCSD(T) (5%) met our marks. The highest step of one atom's removal didn't predict the measured activation energies of eight whole etches of Si and SiO₂, and missed our mark. Three of those, all by halogens or their atoms, had a stage for which no path to a stable product was found, and the other five were off by 0.8 eV on average (about 80%). RPBE has no dispersion term, so can put a state that dispersion binds, as it does a large adsorbed molecule, far too high. The methods' agreement is therefore also counted without it."}], "members": [{"member": "0, (*Si)₂(*SiH)SiF, bond to *Si (a back bond)", "note": "Its own record lists a doubt.", "r²SCAN+rVV10": -0.26, "CCSD(T) on a cluster": -0.28, "HSE06-D3(BJ)": -0.3, "RPBE": 0.1, "ωB97M-V": -0.29}, {"member": "0, (*Si)₂(*SiH)SiF, bond to *SiH (a dimer bond)", "note": "Its own record lists a doubt.", "rev-vdW-DF2": -0.22, "RPBE": 0.03}, {"member": "1, (*Si)₂SiF₂, bond to *Si (a back bond)", "note": "Its own record lists a doubt.", "r²SCAN+rVV10": -0.21, "rev-vdW-DF2": -0.2, "RPBE": 0.04, "ωB97M-V": -0.21}, {"member": "2, (*Si)SiF₃, bond to *Si (a back bond)", "note": "Its own record lists a doubt. Earlier steps left its group in a pit, and the value includes the relief of any strain there. The surface after the step has H86 on the far side of Si48 from the bond that parted.", "r²SCAN+rVV10": -0.19, "CCSD(T) on a cluster": -0.19, "HSE06-D3(BJ)": -0.21, "rev-vdW-DF2": -0.17, "RPBE": 0.03, "ωB97M-V": -0.19}]}, {"quantity": "the reaction energy, in eV", "methods_and_checks": [{"for": ["0, (*Si)₂(*SiH)SiF, bond to *Si (a back bond)", "0, (*Si)₂(*SiH)SiF, bond to *SiH (a dimer bond)", "2, (*Si)SiF₃, bond to *Si (a back bond)"], "about": "Plane-wave PAW DFT on slabs in the DFT code, with no zero-point terms. A learned potential proposed the structures, r²SCAN+rVV10 converged them, and any other method is a single point on those. Where 17 saddles from the same search were set against experiments, mostly for small molecules on silicon and metals, r²SCAN+rVV10's energy from the gas was off by 0.38 eV on average (70% of their mean size), and too low in 16. Against seven measured activation energies of eliminations from silanes, halodisilanes and germanes in the gas, r²SCAN+rVV10 with zero-point terms was off by 0.18 eV on average (8%), and missed our mark on the changes between like reactions (0.28 eV off, or about 100% of their mean size). On those molecules ωB97M-V (7%) and CCSD(T) (5%) met our marks. The highest step of one atom's removal didn't predict the measured activation energies of eight whole etches of Si and SiO₂, and missed our mark. Three of those, all by halogens or their atoms, had a stage for which no path to a stable product was found, and the other five were off by 0.8 eV on average (about 80%). RPBE has no dispersion term, so can put a state that dispersion binds, as it does a large adsorbed molecule, far too high. The methods' agreement is therefore also counted without it. A value “on a cluster” is a hybrid's on the slab, corrected to the named method on a cluster that is cut from it, and so isn't independent of that hybrid's."}, {"for": ["1, (*Si)₂SiF₂, bond to *Si (a back bond)"], "about": "Plane-wave PAW DFT on slabs in the DFT code, with no zero-point terms. A learned potential proposed the structures, r²SCAN+rVV10 converged them, and any other method is a single point on those. Where 17 saddles from the same search were set against experiments, mostly for small molecules on silicon and metals, r²SCAN+rVV10's energy from the gas was off by 0.38 eV on average (70% of their mean size), and too low in 16. Against seven measured activation energies of eliminations from silanes, halodisilanes and germanes in the gas, r²SCAN+rVV10 with zero-point terms was off by 0.18 eV on average (8%), and missed our mark on the changes between like reactions (0.28 eV off, or about 100% of their mean size). On those molecules ωB97M-V (7%) and CCSD(T) (5%) met our marks. The highest step of one atom's removal didn't predict the measured activation energies of eight whole etches of Si and SiO₂, and missed our mark. Three of those, all by halogens or their atoms, had a stage for which no path to a stable product was found, and the other five were off by 0.8 eV on average (about 80%). RPBE has no dispersion term, so can put a state that dispersion binds, as it does a large adsorbed molecule, far too high. The methods' agreement is therefore also counted without it."}], "members": [{"member": "0, (*Si)₂(*SiH)SiF, bond to *Si (a back bond)", "note": "Its own record lists a doubt.", "r²SCAN+rVV10": -0.46, "CCSD(T) on a cluster": -0.39, "HSE06-D3(BJ)": -0.38, "rev-vdW-DF2": -0.39, "RPBE": 0.1, "ωB97M-V": -0.51}, {"member": "0, (*Si)₂(*SiH)SiF, bond to *SiH (a dimer bond)", "note": "Its own record lists a doubt.", "r²SCAN+rVV10": -1.12, "CCSD(T) on a cluster": -1.14, "HSE06-D3(BJ)": -1.06, "rev-vdW-DF2": -1.02, "RPBE": -0.44, "ωB97M-V": -1.22}, {"member": "1, (*Si)₂SiF₂, bond to *Si (a back bond)", "note": "Its own record lists a doubt.", "r²SCAN+rVV10": -0.76, "HSE06-D3(BJ)": -0.65, "rev-vdW-DF2": -0.63, "RPBE": -0.18, "ωB97M-V": -0.83}, {"member": "2, (*Si)SiF₃, bond to *Si (a back bond)", "note": "Its own record lists a doubt. Earlier steps left its group in a pit, and the value includes the relief of any strain there. It's to the lowest product found. The path's own is -0.01 eV in r²SCAN+rVV10.", "r²SCAN+rVV10": -0.94, "CCSD(T) on a cluster": -0.93, "HSE06-D3(BJ)": -0.8, "rev-vdW-DF2": -0.86, "RPBE": -1.34, "ωB97M-V": -0.92}], "agreement": {"margin": 0.03, "all methods but CCSD(T) on a cluster and RPBE": {"on_each_member's_sign": {"agree": 4, "disagree": 0}, "on_each_pair's_order": {"agree": 6, "disagree": 0}}, "all methods": {"on_each_member's_sign": {"agree": 3, "disagree": 1}, "on_each_pair's_order": {"agree": 5, "disagree": 1}}, "HSE06-D3(BJ) against r²SCAN+rVV10": {"on_each_member's_sign": {"agree": 4, "disagree": 0}, "on_each_pair's_order": {"agree": 6, "disagree": 0}, "mean_difference": 0.0975, "mean_absolute_difference_as_percent_of_the_mean_size": 11.9, "mean_absolute_difference_in_changes_between_members_as_percent_of_their_mean_size": 12.5}, "rev-vdW-DF2 against r²SCAN+rVV10": {"on_each_member's_sign": {"agree": 4, "disagree": 0}, "on_each_pair's_order": {"agree": 6, "disagree": 0}, "mean_difference": 0.095, "mean_absolute_difference_as_percent_of_the_mean_size": 11.6, "mean_absolute_difference_in_changes_between_members_as_percent_of_their_mean_size": 9.3}, "ωB97M-V against r²SCAN+rVV10": {"on_each_member's_sign": {"agree": 4, "disagree": 0}, "on_each_pair's_order": {"agree": 6, "disagree": 0}, "mean_difference": -0.05, "mean_absolute_difference_as_percent_of_the_mean_size": 7.3, "mean_absolute_difference_in_changes_between_members_as_percent_of_their_mean_size": 17.6}, "RPBE against r²SCAN+rVV10": {"on_each_member's_sign": {"agree": 3, "disagree": 1}, "on_each_pair's_order": {"agree": 5, "disagree": 1}, "mean_difference": 0.355, "mean_absolute_difference_as_percent_of_the_mean_size": 67.7, "mean_absolute_difference_in_changes_between_members_as_percent_of_their_mean_size": 150.9}, "CCSD(T) on a cluster against r²SCAN+rVV10": {"on_each_member's_sign": {"agree": 3, "disagree": 0}, "on_each_pair's_order": {"agree": 3, "disagree": 0}, "mean_difference": 0.02, "mean_absolute_difference_as_percent_of_the_mean_size": 4.0, "mean_absolute_difference_in_changes_between_members_as_percent_of_their_mean_size": 13.6}}}]}